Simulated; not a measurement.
{"formula": "La6InBi", "space_group": "P4/mmm", "property": "relaxed structure and formation energy", "method": {"name": "r²SCAN", "program": "our DFT code", "known_error": "On alloys and other crystals with few anions or none in our tests, it missed measured formation enthalpies by 0.05 eV per atom and volumes by 1.5% on average. Its competing phases and elements may have used any of our builds. Put on one zero, their energies agreed within 0.13 meV per atom in nine of ten, but about one magnetic run in fifty ended in another state."}, "notes": ["A learned potential took the relaxation's first steps, and DFT finished it. No distortion of lower symmetry was looked for, except any that an order of spins or orbitals brings, so the crystal may be unstable against one.", "The values with spin–orbit coupling rest on a further run, with no atom moved and the spins started along c. All the others leave it out. In our tests on six compounds, our DFT code and VASP differed by 0.01 eV per atom on average in the coupling's effect on the formation energy.", "The hull is built from a list of measured and predicted phases of these elements, in the same method. Most of those were relaxed by a learned potential and then loosely by DFT, which in a few left the potential's cell as it was.", "Without spin–orbit coupling, which lowers free atoms of Tl, Pb, Bi and Po, the cohesive energy is too high.", "The states at the Fermi level are averaged over about 0.1 eV.", "A label such as La1 counts that element's sites, in the structure's order.", "Our list of phases has no other structure of this formula, so none was compared."], "caution": "Some of these results are doubtful; see the notes after them.", "values": {"formation_energy_eV_per_atom": -0.495, "energy_above_hull_meV_per_atom": 44, "cohesive_energy_eV_per_atom": 4.03, "band_gap_eV": 0.0, "states_at_fermi_level_per_eV_per_atom": 1.21, "unenhanced_sommerfeld_coefficient_mJ_per_K2_per_mol_of_atoms": 2.84, "density_g_per_cm3": 7.33, "volume_Å3_per_atom": 32.76, "magnetic_order": "ferromagnetic", "kind_of_order_is_decided_in_this_method": false, "net_moment_μB_per_formula_unit": 1.25, "formation_energy_with_spin_orbit_eV_per_atom": -0.484, "band_gap_with_spin_orbit_eV": 0.0, "dimensions_of_bonding": 3, "is_polar": false, "nearest_neighbours_Å": {"La–In": 3.58, "La–La": 3.58, "La–Bi": 3.6}, "neighbours": {"La1": "8 La at 3.58 Å and 4 In at 3.60 Å [cuboctahedron]", "La2": "4 Bi at 3.60 Å and 8 La at 3.60 Å", "La3": "8 La (2 at 3.58 and 6 at 3.60 Å), 2 In at 3.58 Å and 2 Bi at 3.60 Å [cuboctahedron]", "In": "12 La (8 at 3.58 and 4 at 3.60 Å) [cuboctahedron]", "Bi": "12 La at 3.60 Å [cuboctahedron]"}, "lowest_mixture_of_other_formulas": [{"formula": "La3In", "space_group": "P6_3/mmc", "share_of_atoms": 0.5, "formation_energy_eV_per_atom": -0.392, "structure_is_by_analogy": true}, {"formula": "La2Bi", "space_group": "I4/mmm", "share_of_atoms": 0.375, "formation_energy_eV_per_atom": -0.917, "structure_is_from": "the Materials Project"}, {"formula": "La", "share_of_atoms": 0.125}], "energy_above_that_mixture_meV_per_atom": 44}, "structure": {"cell": {"a": 5.085, "c": 10.133}, "sites": [["La", "1a", 0, 0, 0], ["La", "1b", 0, 0, 0.5], ["La", "4i", 0, 0.5, 0.2486], ["In", "1c", 0.5, 0.5, 0], ["Bi", "1d", 0.5, 0.5, 0.5]], "relaxed_in": "r²SCAN", "before_relaxation": {"source": "a calculated one from the Alexandria database", "space_group": "P4/mmm", "cell": {"a": 5.074, "c": 10.117}, "sites": [["La", "1a", 0, 0, 0], ["La", "1b", 0, 0, 0.5], ["La", "4i", 0, 0.5, 0.2497], ["In", "1c", 0.5, 0.5, 0], ["Bi", "1d", 0.5, 0.5, 0.5]]}}, "notes_on_the_results": {"notes": ["The formation energy is relative to double hcp La, tetragonal In and rhombohedral Bi.", "The La₃In in the mixture lies 6 meV per atom below a measured form, which is in space group Pm-3m (COD 1538828).", "The magnetic order is undecided, since the lowest states are too close to rank with confidence. DFT often gives a metal weak moments that the real one lacks, so this one's may not be real.", "Its states at the Fermi level have no value with spin–orbit coupling, since the ground state and the further runs with it and without it don't all have the same net moment, which may or may not be the coupling's doing."]}, "run_times": {"relaxation_and_ground_state": ["The learned potential PET-MAD, first guess at the structure, which DFT may not use (8 atoms): 10 s on 4 vCPUs (AMD EPYC).", "Our DFT code, r²SCAN single point, 11 runs: from 11 s (8 atoms, 128 k-points, light settings) to 75 s (8 atoms, 392 k-points, spin-polarised) on 4 vCPUs (AMD EPYC), summing to 7.4 min.", "Our DFT code, r²SCAN single point, 6 runs (16 atoms, spin-polarised): from 19 s to 40 s (both of those: 64 k-points, light settings) on 16 vCPUs, summing to 2.6 min.", "Our DFT code, r²SCAN relaxation (8 atoms, 144 k-points, spin-polarised, 5 steps): 24 s on 16 vCPUs (AMD EPYC).", "Our DFT code, r²SCAN single point with band energies (8 atoms, 392 k-points, bands at 108 k-points, spin-polarised): 28 s on 16 vCPUs (AMD EPYC).", "Our DFT code, r²SCAN single point with density of states (8 atoms, 64 k-points, 512-point k-mesh for the density of states, spin-polarised): 21 s on 16 vCPUs (Intel Xeon).", "Our DFT code, r²SCAN+SOC single point with density of states (8 atoms, 64 k-points, 512-point k-mesh for the density of states): 30 s on 16 vCPUs (AMD EPYC).", "Together these used 1.7 vCPU-hours."]}}